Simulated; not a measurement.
{"formula": "CdC4N2H4Cl2", "space_group": "C2/m", "property": "point defect", "of": {"defect": "H vacancy"}, "method": {"name": "r²SCAN+rVV10 supercell at one k-point, searched from several starting structures in PBEsol, corrected for its size, and set against HSE06's band edges", "program": "VASP 6.6.1, with our DFT code for the band edges and the permittivity, and pydefect 0.10.1 for the correction"}, "notes": ["Charges from +3 to −1 were calculated, in a supercell of 78 atoms whose images lie 9.9 Å apart. There, at one mean-value k-point, away from Γ, VASP relaxed nine defect structures with PBEsol, and then, with r²SCAN+rVV10, the best at each charge that the defect held. A relaxation stops, often at its first step in the second functional, once it is predicted to gain under 4 meV more in the first or 8 meV in the second, and that gain is counted. One that runs out of steps may have up to 50 meV left. The size correction (after Kumagai and Oba) uses a static permittivity of 4.3 to 5.3 by axis.", "The remaining notes are on the crystal's structure and ground state.", "The gap in r²SCAN+rVV10 is typically 20 to 30% too narrow, by our tests."], "caution": "Some of these results are doubtful; see the notes after them.", "structure": {"cell": {"a": 11.722, "b": 7.524, "c": 3.725, "beta": 94.37}, "sites": [["Cd", "2a", 0, 0, 0], ["C", "8j", 0.0912, 0.4078, 0.9104], ["N", "4g", 0, 0.3164, 0], ["H", "8j", 0.1647, 0.3332, 0.8348], ["Cl", "4i", 0.1578, 0, 0.537]], "relaxed_in": "r²SCAN+rVV10", "starting_structure": "a measured one from the Crystallography Open Database"}, "values": {"host_band_gap_eV": 3.85, "stable_charges": [1, 0, -1], "transition_levels": [{"charges": "+1/0", "above_valence_band_eV": 2.5, "below_conduction_band_eV": 1.35}, {"charges": "0/-1", "above_valence_band_eV": 3.54, "below_conduction_band_eV": 0.31}], "formation_energy_with_fermi_level_at_valence_band_top_eV": {"+1": -0.51, "0": 1.99, "-1": 5.53}, "formation_energy_with_fermi_level_in_mid_gap_eV": 1.41, "growth_for_these_energies": {"chemical_potentials_from_elements_at_0_K_eV": {"H": -0.64}, "in_equilibrium_with": ["the phases into which the crystal would decompose, in its place", "solid CdCl₂ from the Materials Project", "solid Cd(NH₃)₂Cl₂ from the Materials Project"]}, "unpaired_electrons": {"+1": 0, "0": 1, "-1": 0}, "capture_of_a_carrier": {"charge_before": 0, "captures": "hole", "zero_phonon_line_eV": 2.5, "relaxation_energy_eV": 2.64, "mean_phonon_energy_meV": null, "huang_rhys_factor": null, "classical_barrier_to_nonradiative_capture_eV": null, "emission_peak_if_radiative_eV": null, "emission_width_at_300_K_eV": null}}, "ground_state": {"method": "r²SCAN+rVV10", "program": "our DFT code", "energy_above_hull_meV_per_atom": 196, "magnetic_order": "none"}, "notes_on_the_results": {"notes": ["Aligned by the mean electrostatic potential, HSE06's valence-band top lies 0.56 eV below r²SCAN+rVV10's, and its conduction-band bottom 0.48 eV above r²SCAN+rVV10's, whose gap is 2.81 eV with the supercell's settings. Unless it is said below, a deep level stays put while those edges move, so its depth changes by that edge's shift.", "At a charge of +1, one Cl atom nearby moves 1.8 Å towards the site, and then has 1 C at 1.72 Å. At a charge of 0, with one unpaired electron and 70% of the atoms' spin on one C, its nearest C (at first 1.08 Å away) moves about 0.05 Å outwards. At a charge of −1, its nearest C (at first 1.08 Å away) moves about 0.1 Å inwards.", "By these energies the crystal can't form from Cl₂, H₂ and N₂ at 1000 K and 1 bar (−1.20 eV for Cl, −0.71 eV for H and −1.03 eV for N), so, of the growths that its competing phases allow, the one that needs the least of those gases is taken, whether or not it is the best. These energies put the crystal 194 meV per atom above its competing phases of other formulas, so it is taken as level with them, which narrows the chemical potentials' range or fixes them.", "At a charge of 0 the defect can capture a hole from the valence-band top, which frees 2.50 eV. The atoms then rearrange, by 12.8 amu^½ Å in mass-weighted distance, and give 2.64 eV to phonons, which is more than that, so it gives off no light. Of that relaxation, 0.15 eV is the correction for the cell's size, mostly for the ions' polarisation beyond it. The motion and its forces are only those within the cell. An atom moves by 1.5 Å or more, so that distance is too long if a like site lies nearer. By the forces that set off that motion, the phonons' mean energy is 46 meV, and so the Huang–Rhys factor is 57. The two states' parabolas cross 0.00 eV up, which is the classical barrier to capture without light. Any error in HSE06's gap passes into these energies. One pair of parabolas doesn't describe so long a move, so the phonons' energy, the Huang–Rhys factor and the barrier can't be trusted. In our tests in GaN, this method's emission peaks were 0.15 to 0.9 eV too low.", "With the Fermi level less than 0.51 eV above the valence-band top its energy is below zero, so it would form until it had pushed the Fermi level back. No growth is in equilibrium with so unstable a crystal. Its own atoms' chemical potentials are on average 0.19 eV higher than those that are used, and one element's may be many times that, which would shift the formation energies, but not the levels.", "The level (0/−1) lies inside r²SCAN's own conduction band, and would leave the gap if it moved with that edge to HSE06's. By this method, the last electron at a charge of −1 is bound hardly more deeply, if at all, than one that traps itself in the perfect crystal, which gains 0.36 eV with its self-interaction avoided. So it may belong or pass to the host, and that charge may not be stable. Only the nearest neighbours are listed, so longer bonds may be left out. HSE06 often makes so wide a gap too narrow, by a few tenths of an eV or, in the widest, by over 2 eV, so levels may lie further from one edge or both than is given, and one just inside the true gap may be missed. The edges' error also passes into the formation energies of charged states, and of those with a shallow or localised carrier."], "on_the_method": {"known_error": "This sort of defect wasn't checked systematically, but donors' levels deeper than 0.1 eV were 0.4 eV from measured ones on average, and anion vacancies' 0.6 eV; formation energies were 0.5 eV off for Schottky and Frenkel pairs, nearly all in halides, and a like calculation of neutral oxygen vacancies was 0.8 eV off."}}, "run_times": {"this_property": ["Our DFT code, r²SCAN single point, 2 runs (13 atoms): 7 s (54 k-points) and 14 s (240 k-points) on 4 vCPUs (AMD EPYC).", "Our DFT code, r²SCAN single point with band energies (13 atoms, 54 k-points, bands at 118 k-points): 6 s on 16 vCPUs (AMD EPYC).", "Our DFT code, r²SCAN single point with band energies, 2 runs (13 atoms, 54 k-points): 6 s (bands at 35 k-points) and 6 s (bands at 15 k-points) on 4 vCPUs (AMD EPYC).", "Our DFT code, HSE06 single point with band energies (13 atoms, 54 k-points, bands at 4 k-points): 40 s on 16 vCPUs (Intel Xeon).", "Our DFT code, r²SCAN single point with band energies (13 atoms, 135 k-points, bands at 4 k-points): 11 s on 4 vCPUs (AMD EPYC).", "Our DFT code, r²SCAN DFPT Γ-point phonons, permittivity and Born charges with their ground state (13 atoms, 54 k-points, further k-points of its own for the field's response): 19 s on 16 vCPUs (AMD EPYC).", "pydefect, finite-size charge corrections, 10 runs: 2 to 3 s each on 4 vCPUs (Intel Xeon), summing to 23 s.", "Its runs, timed or not, include those on the perfect crystal, and any on an element, but not those behind its hull of competing phases."]}}